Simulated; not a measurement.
{"formula": "Rb3AlP2", "space_group": "Ibam", "property": "orbital make-up of the electronic states", "method": {"name": "r²SCAN+rVV10, with Löwdin's projections of the states", "program": "our DFT code", "known_error": "In our tests on 61 crystals, our DFT code and VASP agreed within 0.05 eV on a centre and 1 point on a share nine times in ten, but another choice of orbitals often changes a share by 10 to 60% of itself, and typically moves a centre by 0.1 eV, or by 0.3 for an early metal's d and 0.7 for a metal's p."}, "notes": ["Our DFT code projects the states on free atoms' orbitals, made orthogonal by Löwdin's method, and our own script averages over energy, so counts and shares are approximate.", "A shell's centre is the mean energy of the middle 80% of its filled states, over all its element's atoms, and its marks are the means around their 10% and 90% points. Its count includes its share of the bonds, so a formally empty shell has one too.", "Energies are from the valence-band top, and states are counted down to −17 eV. A shell may have gaps between its marks, so its centre is a mean and needn't be a level. Weight in a distant band can pull a mark far out, and the centre too.", "The shares of the highest filled and the lowest empty state are means over any states that are degenerate with them. Those within 0.3 eV can differ, since a flatter band nearby can outweigh that state.", "These states are calculated without spin–orbit coupling, which would split Rb 4p."], "caution": "Some of these results are doubtful; see the notes after them.", "structure": {"cell": {"a": 7.895, "b": 14.56, "c": 6.522}, "sites": [["Rb", "4a", 0, 0, 0.25], ["Rb", "8j", 0.2143, 0.3202, 0], ["Al", "4b", 0.5, 0, 0.25], ["P", "8j", 0.1677, 0.5866, 0]], "relaxed_in": "r²SCAN+rVV10", "starting_structure": "a calculated one, made by putting other elements into a structure from the Materials Project or the Crystallography Open Database and relaxing it with the learned potential PET-OMat"}, "values": {"filled_shells": {"Rb 4p": {"electrons_per_atom": 6.0, "centre_eV": -12.29, "lower_mark_eV": -12.8, "upper_mark_eV": -11.9}, "Al 3p": {"electrons_per_atom": 1.9, "centre_eV": null, "lower_mark_eV": null, "upper_mark_eV": -1.3}, "P 3p": {"electrons_per_atom": 4.5, "centre_eV": -1.47, "lower_mark_eV": -3.7, "upper_mark_eV": -0.4}}, "shares_within_0.3_eV_of_the_valence_band_top_percent": {"P 3p": 92, "the rest": 7}, "shares_within_0.3_eV_of_the_conduction_band_bottom_percent": {"P 3p": 9, "the rest": 90}, "shares_of_the_highest_filled_state_percent": {"P 3p": 94, "the rest": 6}, "shares_of_the_lowest_empty_state_percent": {"P 3p": 1, "the rest": 99}}, "ground_state": {"method": "r²SCAN+rVV10", "program": "our DFT code", "energy_above_hull_meV_per_atom": 12, "magnetic_order": "none"}, "notes_on_the_results": {"notes": ["Part of Al 3p lies far down, among the s bands, which pull its lower mark down to −10.2 eV, and can pull its centre too, which comes out at −4.60 eV, so neither is given as a value.", "The highest energy at which Rb 4p holds most of the states is −11.58 eV, and the next band begins 1.15 eV above that.", "The rest of the states lies in shells that aren't named, such as most elements' outer s, or in no orbital, as between the atoms. At the conduction-band bottom it is so large that the named shells are a poor description. Most metals' empty p shells aren't projected on, so their neighbours' counts and shares take in part of that weight.", "The remaining notes are on the crystal's structure and ground state.", "At its size, the gap in r²SCAN+rVV10 is typically 20 to 40% too narrow, by our tests, and can be under half the real one."]}, "run_times": {"this_property": ["Our DFT code, r²SCAN+rVV10 single point with density of states (12 atoms, 5×5×5 k-mesh, 10×10×10 k-mesh for the density of states): 31 s on 16 vCPUs (Intel Xeon)."]}}